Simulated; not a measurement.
{"formula": "C13H14N4O3S", "space_group": "P-1", "property": "refractive index and optical absorption", "method": {"name": "r²SCAN+rVV10 by independent particles, moved to HSE06's gap, without excitons, local fields, phonons or spin–orbit coupling", "program": "dft", "known_error": "In our tests on three crystals of molecules or rare-gas atoms the refractive index was 6 to 9% too high, partly because their relaxed cells are denser than the measured ones."}, "notes": ["Local fields, which are strong in a molecule or a molecular ion, would lower the index most along its bonds, and can halve the birefringence, though they hardly changed a carbonate's.", "The onsets rest on HSE06's gap, which is too narrow in such crystals, and leave out excitons, which lower a real edge and so take back much of that error, or reverse it. In our two tests, that gap lay 0.3 and 0.4 eV above the measured edge of absorption.", "Coordinates of k are in the reciprocal axes of the conventional cell.", "The remaining notes are on the crystal's structure and ground state.", "In a crystal of molecules, the gap in r²SCAN+rVV10 was typically 35 to 45% narrower than by G₀W₀ in our tests."], "structure": {"cell": {"a": 6.971, "b": 7.16, "c": 13.842, "alpha": 99.8, "beta": 96.58, "gamma": 97.55}, "sites": [["C", "2i", 0.036, 0.2379, 0.1799], ["C", "2i", 0.0312, 0.1789, 0.3477], ["C", "2i", 0.0533, 0.0073, 0.6936], ["C", "2i", 0.0508, 0.9502, 0.8599], ["C", "2i", 0.0749, 0.3015, 0.2822], ["C", "2i", 0.0952, 0.072, 0.7951], ["C", "2i", 0.1894, 0.277, 0.8201], ["C", "2i", 0.2974, 0.7016, 0.1688], ["C", "2i", 0.3941, 0.9053, 0.1967], ["C", "2i", 0.42, 0.6965, 0.5832], ["C", "2i", 0.4315, 1.0008, 0.2953], ["C", "2i", 0.4743, 0.8124, 0.6843], ["C", "2i", 0.4695, 0.8272, 0.8566], ["H", "2i", 0.0704, 0.3363, 0.1306], ["H", "2i", 0.0632, 0.2277, 0.4271], ["H", "2i", 0.0879, 1.0013, 0.939], ["H", "2i", 0.1371, 0.4493, 0.3128], ["H", "2i", 0.1774, 0.6858, 0.1084], ["H", "2i", 0.2424, 0.6521, 0.2319], ["H", "2i", 0.2823, 0.7305, 0.5491], ["H", "2i", 0.3496, 0.5901, 0.7477], ["H", "2i", 0.3542, 0.5985, 0.9165], ["H", "2i", 0.402, 0.6111, 0.1415], ["H", "2i", 0.3892, 0.9312, 0.3547], ["H", "2i", 0.401, 0.5431, 0.584], ["H", "2i", 0.446, 0.8198, 0.9985], ["H", "2i", 0.5303, 0.7333, 0.5369], ["O", "2i", 0.0568, 0.735, 0.4072], ["O", "2i", 0.241, 0.3631, 0.9067], ["O", "2i", 0.2644, 0.1734, 0.5726], ["N", "2i", 0.2135, 0.3552, 0.7391], ["N", "2i", 0.4267, 0.7301, 0.761], ["N", "2i", 0.425, 0.7382, 0.9287], ["N", "2i", 0.4438, 0.9895, 0.1225], ["S", "2i", 0.1187, 0.2064, 0.6374]], "relaxed_in": "r²SCAN+rVV10", "starting_structure": "a measured one from the Crystallography Open Database"}, "values": {"refractive_index_at_long_wavelengths": 1.76, "electronic_permittivity": 3.09, "refractive_index_at_589_nm": 1.8, "refractive_index_at_589_nm_by_polarisation": {"at 18° from a": 1.54, "at 36° from b": 1.9, "at 15° from c": 1.94}, "birefringence_at_long_wavelengths": 0.349, "birefringence_at_589_nm": 0.392, "abbe_number": 23, "onset_of_direct_absorption_at_1_per_μm_eV": 4.16, "onset_above_band_gap_eV": 0.02, "onset_of_direct_absorption_at_10_per_μm_eV": 4.24, "direct_absorption_at_589_nm_per_μm": 0, "efficiency_of_an_ideal_solar_cell_0.5_μm_thick_by_direct_absorption_percent": 0.0}, "ground_state": {"method": "r²SCAN+rVV10", "program": "dft", "energy_above_hull_meV_per_atom": 196, "magnetic_order": "none"}, "notes_on_the_results": {"notes": ["Every transition is moved up by 0.85 eV, which makes the least direct gap 4.16 eV, as in HSE06. The band gap in HSE06 is 4.14 eV, and without phonons nothing is absorbed between the two.", "The transition across r²SCAN+rVV10's least direct gap, at a point near k = (0.29, 0.06, −0.17), is weak: its Kane energy 2|p|²/m is 0.13 eV, as a mean over polarisations. The first transition at that point whose mean Kane energy is 1 eV or more lies 1.05 eV higher. But absorption is strong just above that gap, so the transition across the least direct gap doesn't describe the edge.", "Some polarisation reaches 1 per μm at 4.16 eV, and at 4.49 eV all of them do, a spread of 0.33 eV. The first polarisation lies at 29° from c and the last at 10° from a, 89° apart.", "Up to 11 eV, the mean ε₂, smoothed by 0.1 eV, has 5 peaks, of which the lowest in energy and the most prominent are 1.3 at 4.4 eV, 4.7 at 5.5 eV, 1.9 at 6.6 eV and 1.5 at 8.2 eV.", "The remaining notes are on the crystal's structure and ground state.", "Its volume ends 6% smaller than in the measured structure from which it began. The calculation leaves out thermal and zero-point expansion."]}, "run_times": {"this_property": ["HSE06 single point with band energies (70 atoms, 8 k-points, bands at 5 k-points): 43 s on 32 vCPUs (Intel Xeon).", "r²SCAN+rVV10 single point with independent-particle optics (70 atoms, 32 k-points, 16-point k-mesh for the optics, 275 bands, k·p interpolation between the k-points): 36 s on 16 vCPUs (AMD EPYC).", "r²SCAN+rVV10 single point with independent-particle optics (70 atoms, 32 k-points, 1 k-point for the optics, 97 empty bands): 38 s on 16 vCPUs (AMD EPYC).", "Together these used 43 vCPU-minutes."]}}